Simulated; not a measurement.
{"property": "migration barrier of a dopant or an impurity", "host": "CdTe", "host_structure": "zinc-blende", "guest": "Ge", "defect": "interstitial Ge", "charge": 2, "unpaired_electrons": 0, "choice_of_charge": "A rough first look in r²SCAN tried the charges +4, +2 and 0, and set aside +4, for which it had no lowest form that held its carriers. This one was taken as the lowest of the rest over part of the gap. It needn't be the stable one at a given Fermi level.", "definition": "The highest point of the lowest path that was found on which the guest can travel without end in at least one direction, counted from the defect's lowest form (a form is a relaxed local minimum), at a fixed charge and spin. As for diffusion in equilibrium, the path needn't pass through that form, though a guest that starts there has to get out of it first. The guest may take a host atom's site while that atom stays beside it (within 3.3 Å for the lowest form, unless the path has a lower one, and about 4.7 Å on the way, or 0.3 Å more in the larger cell). It leaves out the energy to form the defect, and any trapping at others.", "method": "Plane-wave PAW DFT in our DFT code, on the host's r²SCAN lattice, with the supercell fixed and all atoms free. Forms were relaxed from many starts and joined by climbing-image elastic bands, in r²SCAN at 420 eV, in 64 sites with 2×2×2 k-points. The search then went on from its low forms and hops in 128 sites with one mean-value k-point. In all it took 63 relaxations and 45 bands in r²SCAN. r²SCAN's barrier is from single points on the deciding structures, at 520 eV with 2×2×2 k-points. HSE06's adds to each of those the change from r²SCAN to HSE06 in the 64-site cell, where both relaxed the forms and the bands. HSE06 had no search of its own. The barrier has no spin polarisation. Single points at 420 eV, with the searches' k-points, then tested the lowest form and the highest saddle against r²SCAN's triplet and, if that lay under 2.5 eV above, against a start with opposite spins. Warnings about magnetism can come from those. A charged cell has a uniform background, and no correction, which would nearly cancel in a barrier. There is no zero-point, thermal, spin–orbit or added dispersion term.", "known_errors": "Against measured barriers of interstitials, r²SCAN missed 13 in covalent semiconductors, mostly silicon, by 0.11 eV on average (at worst 0.75 too low); 5 of H, Li and He in TiO₂, SnO₂ and In₂O₃ by 0.42 eV on average (at worst 1.15 too low); and 10 loosely measured ones, most in nitrides, by 0.43 eV on average (at worst 1.15 too low). HSE06 did about as well. None was of a halogen or in HfO₂, ZrO₂ or Al₂O₃, and a measured barrier can include trapping or be along a harder direction. The search can miss a lower form or path. A second one, with other random starts and twice the effort, moved 3 of 97 barriers by over 0.1 eV. VASP, on the same structures, came within 0.02 eV of 18 r²SCAN barriers of closed-shell defects in hosts with a gap, on average, and 0.11 at worst.", "migration_barrier_eV": {"r2SCAN": 0.91, "HSE06": 0.98}, "r2SCAN_barrier_is_for_travel": "in all three dimensions", "directions": {"about": "These are r²SCAN's as relaxed, and those by extent count from form A. Directions and planes are in the conventional cell, and stand for their equivalents, which together may span more dimensions than one path does. All but the lowest had a lighter search, and so are upper bounds.", "r2SCAN_barriers_by_extent_of_travel_eV": {"in all three dimensions": 0.87}}, "path": {"about": "Structures and energies here are r²SCAN's as relaxed, before the final single points, and energies count from form A. A letter stands for all of a form's copies by symmetry, and a hop may be taken either way. Up to five of the lowest forms are listed, with those on the path. Other atoms than those named may lie well off their sites.", "forms": {"A": {"r2SCAN_energy_eV": 0.0, "is": "Ge between the sites. Nearest to the guest are 4 Te at 2.86 Å and 6 Cd at 3.44 to 3.45 Å."}, "B": {"r2SCAN_energy_eV": 0.09, "is": "Ge between the sites. Nearest to the guest are 3 Te at 2.94 to 2.96 Å, 3 Cd at 3.08 to 3.09 Å, 1 Cd at 3.31 Å and 3 Te at 3.51 to 3.53 Å."}, "C": {"r2SCAN_energy_eV": 0.1, "is": "Ge between the sites. Nearest to the guest are 1 Cd at 2.95 Å, 3 Te at 2.95 to 2.97 Å, 3 Cd at 3.19 to 3.21 Å and 3 Te at 3.50 to 3.52 Å."}, "D": {"r2SCAN_energy_eV": 0.82, "is": "Ge 0.4 Å from a site of Cd, with a displaced Cd atom 3.2 Å from it. Nearest to the guest are 4 Te at 2.78 to 2.93 Å and 1 Cd at 3.17 Å."}}, "hops": [{"hop": 1, "between": ["A", "B"], "largest_moves": "Ge by 2.4 Å", "r2SCAN_energies_along_it_eV": [0.0, 0.18, 0.87, 0.54, 0.17, 0.09], "is_the_highest": true}, {"hop": 2, "between": ["B", "C"], "largest_moves": "Ge by 0.5 Å", "r2SCAN_energies_along_it_eV": [0.09, 0.1, 0.1, 0.09, 0.1]}], "a_sequence_of_hops_that_repeats": [1, 2, 2, 1], "at_the_highest_saddle": "Nearest to the guest are 3 Te at 2.79 to 2.81 Å and 3 Cd at 3.08 Å."}, "r2SCAN_as_relaxed_by_sites_in_the_supercell_eV": {"64": 0.92, "128": 0.87, "64, for the larger cell's form and saddle": 0.91}, "structures": {"about": "The cells are the host's r²SCAN ones. The atoms are those within 4.5 Å of the guest, in Å from it, as r²SCAN relaxed them. The saddle needn't lie beside the lowest form.", "space_group": "F-43m (216)", "conventional_cell_ang": [[6.557, 0.0, 0.0], [0.0, 6.557, 0.0], [0.0, 0.0, 6.557]], "supercell_ang": [[0.0, 13.115, 13.115], [13.115, 0.0, 13.115], [13.115, 13.115, 0.0]], "lowest_form": ["Ge 0.00 0.00 0.00", "Te 1.64 -1.65 -1.66", "Te 1.64 1.66 1.66", "Te -1.66 -1.65 1.65", "Te -1.67 1.65 -1.65", "Cd 3.44 0.00 0.00", "Cd -0.01 -3.44 0.00", "Cd -0.01 0.00 -3.44", "Cd -0.01 3.44 0.00", "Cd -0.01 0.01 3.44", "Cd -3.45 0.00 0.00"], "highest_saddle": ["Ge 0.00 0.00 0.00", "Te -2.41 1.00 -1.00", "Te 1.01 1.02 2.42", "Te 1.01 -2.42 -1.02", "Cd -0.76 2.87 0.80", "Cd -0.76 -0.80 -2.87", "Cd 2.88 -0.78 0.78", "Te -2.28 -2.29 2.29", "Cd -4.04 -0.72 0.72", "Cd -0.70 -0.71 4.05", "Cd -0.70 -4.05 0.71", "Te 0.95 0.94 -4.24", "Te 0.95 4.24 -0.94", "Te 4.24 0.94 -0.94", "Cd 2.58 2.57 -2.57"]}, "warnings_in_any_run_including_those_set_aside": {"cutoff_below_recommended": "The cutoff of 420 eV is below the recommended 500 eV.", "neb_end_point": "The first end point is at least 0.002 eV higher than another geometry on the same side of the energy maximum, so the barrier from this end point is underestimated.", "barrier_in_doubt": "The path is highest at an end point, so it has no barrier, to the accuracy of force_tolerance.", "lost_moment": "An atom or the cell lost its initial magnetic moment."}, "run_times": ["a first look at one charge, with several r²SCAN relaxations side by side, in our DFT code (65 atoms): 1,474 s on 16 vCPUs (AMD EPYC).", "a stretch of the search, which is many r²SCAN relaxations and elastic bands, in our DFT code, 6 runs (65 to 129 atoms): 3,970 to 6,890 s each on 16 vCPUs (AMD EPYC).", "r²SCAN single point, in our DFT code, 2 runs (65 atoms): 129 to 137 s each on 16 vCPUs (AMD EPYC).", "r²SCAN single point, at the higher cutoff and on the finer mesh, in our DFT code, 4 runs (129 atoms): 362 to 430 s each on 16 vCPUs (AMD EPYC).", "relaxations in r²SCAN and then in HSE06, in our DFT code, 2 runs (65 atoms): 838 to 971 s each on 16 vCPUs (AMD EPYC).", "elastic bands in r²SCAN and then in HSE06, with their ends' relaxations, in our DFT code, 2 runs (65 atoms): 975 to 2,117 s each on 32 vCPUs (AMD EPYC).", "HSE06 single point, in our DFT code (65 atoms): 724 s on 16 vCPUs (AMD EPYC).", "r²SCAN single points that test a closed shell against spin-polarised states, in our DFT code (129 atoms): 768 s on 16 vCPUs (AMD EPYC).", "r²SCAN and HSE06 single points that test a closed shell against spin-polarised states, in our DFT code, 2 runs (65 atoms): 3,687 to 4,689 s each on 16 vCPUs (AMD EPYC)."]}